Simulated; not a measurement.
{"formula": "Sr12Al14O33", "space_group": "I-4", "property": "elastic stiffness", "method": {"name": "r²SCAN, from the stresses under small strains with the atoms relaxed, at 0 K", "program": "dft", "known_error": "In our tests of r²SCAN on semiconductors and insulators without moments, the bulk modulus was typically 6% from the measured one (167 crystals), and the shear modulus 4%, mostly too high (57)."}, "notes": ["The remaining notes are on the crystal's structure and ground state.", "The gap in r²SCAN is typically 20 to 30% too narrow, by our tests."], "caution": "Some of these results are doubtful; see the notes after them.", "structure": {"cell": {"a": 12.345, "c": 12.265}, "sites": [["Sr", "4e", 0, 0, 0.3147], ["Sr", "4f", 0, 0.5, 0.5199], ["Sr", "8g", 0.1054, 0.2427, 0.1176], ["Sr", "8g", 0.1392, 0.7598, 0.6214], ["Al", "2a", 0, 0, 0], ["Al", "2c", 0, 0.5, 0.25], ["Al", "8g", 0.0127, 0.766, 0.8553], ["Al", "8g", 0.0187, 0.7299, 0.3889], ["Al", "8g", 0.1269, 0.2514, 0.6236], ["O", "2b", 0, 0, 0.5], ["O", "8g", 0.0366, 0.2044, 0.7231], ["O", "8g", 0.0415, 0.2977, 0.5182], ["O", "8g", 0.0412, 0.8902, 0.9193], ["O", "8g", 0.0513, 0.598, 0.34], ["O", "8g", 0.0701, 0.3182, 0.9314], ["O", "8g", 0.0631, 0.1957, 0.3035], ["O", "8g", 0.1439, 0.7114, 0.8285], ["O", "8g", 0.1511, 0.7805, 0.4169]], "relaxed_in": "r²SCAN", "starting_structure": "a calculated one from the Materials Project"}, "values": {"bulk_modulus_GPa": null, "shear_modulus_GPa": null, "young_modulus_GPa": null, "poisson_ratio": null, "elastically_stable": null, "elastic_constants_GPa": null, "density_g_per_cm3": 3.48}, "ground_state": {"method": "r²SCAN", "program": "dft", "energy_above_hull_meV_per_atom": 18, "magnetic_order": "none"}, "notes_on_the_results": {"notes": ["A strain of about 1% moves atoms by up to 0.74 Å, too far for the stresses to be taken as linear in it, so there are no reliable elastic constants. The crystal is very soft along that motion, or unstable. Atoms of the site O1, counting that element's sites in the structure's order, move furthest, one of them roughly along [1−20], under the strain ε₃ = −1%, ε₄ = +1.5%, ε₆ = −1.5% (x along a and y in the plane of a and b).", "A linear fit to the stresses all the same gives, in GPa, C₁₁ = 174, C₁₂ = 57.6, C₁₃ = 56.6, C₃₃ = 172, C₄₄ = 28.8, C₆₆ = 46.3, C₁₆ = −2.0 (atoms relaxed under strains of about 1%, x along a and y in the plane of a and b). Hill's mean of those gives a bulk modulus of 95.7 GPa and a shear modulus of 41.9 GPa. These numbers may be far off, and don't count as results."]}, "run_times": {"this_property": ["r²SCAN relaxation in a fixed cell for the elastic constants, 4 runs (59 atoms, 3×3×3 k-mesh): from 80 s (5 steps) to 2.9 min (8 steps) on 16 vCPUs (AMD EPYC), summing to 8.3 min."]}}